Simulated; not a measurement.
{"formula": "K2Np2VS6", "space_group": "C2/m", "property": "orbital make-up of the electronic states", "method": {"name": "r²SCAN+rVV10, with Löwdin's projections of the states", "program": "our DFT code", "known_error": "In our tests on 61 crystals, our DFT code and VASP agreed within 0.05 eV on a centre and 1 point on a share nine times in ten, but another choice of orbitals often changes a share by 10 to 60% of itself, and typically moves a centre by 0.1 eV, or by 0.3 for an early metal's d and 0.7 for a metal's p."}, "notes": ["Our DFT code projects the states on free atoms' orbitals, made orthogonal by Löwdin's method, and our own script averages over energy, so counts and shares are approximate.", "A shell's centre is the mean energy of the middle 80% of its filled states, over all its element's atoms, and its marks are the means around their 10% and 90% points. Its count includes its share of the bonds, so a formally empty shell has one too.", "Energies are from the valence-band top, and states are counted down to −12 eV, or −17 for K 3p, Np 6d, V 3d and S 3p. A shell may have gaps between its marks, so its centre is a mean and needn't be a level. Weight in a distant band can pull a mark far out, and the centre too.", "In reality the 5f states of Np are much changed by spin–orbit coupling and by correlation, which are left out, so their figures are only a rough guide.", "The shares of the highest filled and the lowest empty state are means over any states that are degenerate with them. Those within 0.3 eV can differ, since a flatter band nearby can outweigh that state.", "The rest of the states lies in shells that aren't named, such as most elements' outer s, or in no orbital, as between the atoms. Most metals' empty p shells aren't projected on, so their neighbours' counts and shares take in part of that weight.", "The d shell of Np is wide enough to take in part of the neighbours' states, so its weight in the filled states can be too high.", "The remaining notes are on the crystal's structure and ground state.", "A partly filled 5f shell has several states in r²SCAN, and a calculation can end in one that is up to 0.1 eV per atom above the lowest, with another gap and another ranking of the magnetic orders.", "The ground state's moments on neptunium are the spins alone, without the orbital moments that spin–orbit coupling brings. The real moments on neptunium, and their order, may be quite different, or they may vanish.", "r²SCAN puts the filled 5f levels of neptunium too high and the empty ones too low, so the real gap may be much wider than r²SCAN's.", "r²SCAN+rVV10 can choose the wrong magnetic order, or give one to a crystal that really has none."], "caution": "The crystal's structure or ground state is in some doubt; see the notes after the results.", "structure": {"cell": {"a": 6.729, "b": 11.522, "c": 7.758, "beta": 106.84}, "sites": [["K", "4g", 0, 0.1686, 0], ["Np", "4h", 0, 0.3335, 0.5], ["V", "2c", 0, 0, 0.5], ["S", "4i", 0.2486, 0, 0.3063], ["S", "8j", 0.2248, 0.1588, 0.6953]], "relaxed_in": "r²SCAN+rVV10", "starting_structure": "a calculated one from the Alexandria database"}, "values": {"filled_shells": {"K 3p": {"electrons_per_atom": 6.0, "centre_eV": -14.15, "lower_mark_eV": -14.3, "upper_mark_eV": -13.8}, "Np 6d": {"electrons_per_atom": 2.2, "centre_eV": null, "lower_mark_eV": null, "upper_mark_eV": -2.4}, "Np 5f": {"electrons_per_atom": 3.9, "centre_eV": -1.24, "lower_mark_eV": -2.6, "upper_mark_eV": -0.6}, "V 3d": {"electrons_per_atom": 3.7, "centre_eV": -1.21, "lower_mark_eV": -3.7, "upper_mark_eV": -0.1}, "S 3p": {"electrons_per_atom": 4.7, "centre_eV": -2.92, "lower_mark_eV": -4.2, "upper_mark_eV": -1.9}}, "shares_within_0.3_eV_of_the_valence_band_top_percent": {"V 3d": 69, "Np 5f": 18, "S 3p": 9, "Np 6d": 2, "the rest": 2}, "shares_within_0.3_eV_of_the_conduction_band_bottom_percent": {"Np 5f": 77, "Np 6d": 9, "V 3d": 6, "S 3p": 5, "the rest": 3}, "shares_of_the_highest_filled_state_percent": {"V 3d": 81, "S 3p": 8, "Np 5f": 8, "the rest": 3}, "shares_of_the_lowest_empty_state_percent": {"Np 5f": 73, "V 3d": 15, "Np 6d": 7, "S 3p": 2, "the rest": 2}, "other_spins_edge_below_the_valence_band_top_eV": 1.63, "other_spins_edge_above_the_conduction_band_bottom_eV": 0.87, "top_and_bottom_have_opposite_spins": false}, "ground_state": {"method": "r²SCAN+rVV10", "program": "our DFT code", "energy_above_hull_meV_per_atom": 46, "magnetic_order": "ferromagnetic", "kind_of_order_is_decided_in_this_method": false}, "notes_on_the_results": {"notes": ["Part of Np 6d lies far down, among the s bands, which pull its lower mark down to −12.7 eV, and can pull its centre too, which comes out at −4.99 eV, so neither is given as a value.", "The highest energy at which K 3p holds most of the states is −14.02 eV, and the next band begins 0.45 eV above that.", "The remaining notes are on the crystal's structure and ground state.", "The magnetic order is undecided, since the lowest states are too close to rank with confidence."]}, "run_times": {"this_property": ["Our DFT code, r²SCAN+rVV10 single point with density of states (11 atoms, 100 k-points, 800-point k-mesh for the density of states, spin-polarised): 3.0 min on 16 vCPUs (Intel Xeon)."]}}